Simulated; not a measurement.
{"formula": "Mn6Co5Ge", "space_group": "Cmmm", "property": "Bader charges", "method": {"name": "r²SCAN, with Bader's analysis of the density", "program": "our DFT code", "known_error": "In our tests on over 100 crystals, our DFT code's and VASP's mean charges of an element differed by 0.01 e in the median, and by about 0.3 e at most, in perchlorates, where our DFT code's match a calculation with all the electrons."}, "notes": ["Sites are numbered by element in the order of the structure's list, and are given only where an element's atoms differ by 0.05 e or more.", "A Bader charge is not an oxidation state: in a salt it's usually smaller, and in an alloy it also counts how the atoms share the space.", "Our own script averages the atoms' charges, and gives any maximum of the density on a bond between two like atoms of a non-metal or metalloid to those atoms.", "Electrons between the atoms, as in an electride, count as an atom's unless the density has a maximum there.", "The remaining notes are on the crystal's structure and ground state.", "r²SCAN puts the magnetic metals Cr, Fe and Co too low in energy beside many of their compounds, so one that has been made can seem unstable, most of all where that element is among its competing phases.", "r²SCAN can give a metal moments that are too large, or that the real one lacks, and can choose the wrong order.", "r²SCAN's large moments on Mn made several metals' volumes over 5% too large in our tests."], "values": {"mean_charges_e": {"Mn": 0.46, "Co": -0.42, "Ge": -0.63}, "charges_of_unlike_sites_e": {"Co1": -0.39, "Co2": -0.47, "Co3": -0.39}, "mean_basin_volumes_Å3": {"Mn": 10.9, "Co": 12.8, "Ge": 16.0}}, "structure": {"cell": {"a": 4.089, "b": 12.277, "c": 5.793}, "sites": [["Mn", "4k", 0, 0, 0.2383], ["Mn", "8n", 0, 0.3287, 0.245], ["Co", "2b", 0.5, 0, 0], ["Co", "4i", 0, 0.1653, 0], ["Co", "4j", 0, 0.1653, 0.5], ["Ge", "2c", 0.5, 0, 0.5]], "relaxed_in": "r²SCAN", "starting_structure": "a calculated one from the Alexandria database"}, "ground_state": {"method": "r²SCAN", "program": "our DFT code", "energy_above_hull_meV_per_atom": 43, "magnetic_order": "ferromagnetic"}, "run_times": {"this_property": ["Our DFT code, r²SCAN single point with Bader charges (12 atoms, 576 k-points, spin-polarised): 60 s on 16 vCPUs (AMD EPYC)."]}}